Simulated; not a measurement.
{"formula": "BaHfGe2O7", "space_group": "C2", "property": "Pockels effect", "method": {"name": "r²SCAN perturbation theory for χ⁽²⁾, the Raman tensors, the Born charges and the vibrations at Γ, in a clamped cell at 0 K and at low optical frequency", "program": "The DFT code, with our own scripts for combining those by Veithen, Gonze and Ghosez's formula", "known_error": "In our tests on ten bulk crystals with gaps over 1.5 eV in r²SCAN, a main entry was typically 16% from the measured one and 0.6 to 1.3 times it, but three or four times off against films of AlN and GaN, and other entries were rougher."}, "notes": ["r is in Voigt's notation, with x along a, y along b and z normal to both. Symmetry gives the entries that aren't listed, and all change sign in the inverted crystal.", "Each largest value is over all polarisations of the light and directions of the field. The field's sense, which isn't given, is the one that makes r positive, and its parts' signs follow that.", "A field E changes the refractive index n by −n³rE/2.", "The electrons' and the ions' parts are given for the six largest entries only.", "The values leave out spin–orbit coupling.", "The remaining notes are on the crystal's structure and ground state.", "The gap in r²SCAN is typically 20 to 30% too narrow, by our tests."], "values": {"largest_r_pm_per_V": 2.63, "largest_n3r_pm_per_V": 16.7, "largest_n3r_over_the_permittivity_along_the_field_pm_per_V": 1.5, "of_the_largest_r": {"light_polarised": "at θ = 37° from z and φ = 98° from x", "field": "at θ = 43° from z and φ = 130° from x", "electrons_part_pm_per_V": 0.35, "ions_part_pm_per_V": 2.28, "clamped_permittivity_along_the_field": 15.7, "vibrations_that_give_most": [{"frequency_cm-1": 44, "part_pm_per_V": 0.58, "kinetic_energy": "56% on Ba, 22% on O and 17% on Hf"}, {"frequency_cm-1": 221, "part_pm_per_V": 0.48, "kinetic_energy": "47% on O, 39% on Hf and 12% on Ge"}, {"frequency_cm-1": 184, "part_pm_per_V": 0.37, "kinetic_energy": "67% on O and 26% on Hf"}]}, "of_the_largest_n3r_over_the_permittivity": {"light_polarised": "at θ = 24° from z and φ = 180° from x", "field": "along b", "refractive_index": 1.839, "r_pm_per_V": 2.37, "electrons_part_pm_per_V": 0.38, "ions_part_pm_per_V": 1.98, "clamped_permittivity_along_the_field": 9.84, "vibrations_that_give_most": [{"frequency_cm-1": 184, "part_pm_per_V": 0.93, "kinetic_energy": "67% on O and 26% on Hf"}, {"frequency_cm-1": 108, "part_pm_per_V": 0.59, "kinetic_energy": "44% on Ba, 26% on O, 16% on Hf and 13% on Ge"}]}, "r_pm_per_V": {"r32": -2.05, "r43": -2.01, "r41": 1.26, "r12": -0.84, "r52": 0.69, "r61": 0.43, "r22": 0.1, "r63": 0.02}, "electrons_parts_pm_per_V": {"r32": -0.26, "r43": -0.25, "r41": 0.24, "r12": 0.09, "r52": 0.24, "r61": 0.1}, "ions_parts_pm_per_V": {"r32": -1.79, "r43": -1.76, "r41": 1.02, "r12": -0.93, "r52": 0.45, "r61": 0.33}, "refractive_indices_for_light_polarised": {"at θ = 28° from z and φ = 180° from x": 1.839, "along b": 1.861, "at θ = 62° from z and φ = 0° from x": 1.896}}, "structure": {"cell": {"a": 7.376, "b": 8.92, "c": 4.867, "beta": 99.07}, "sites": [["Ba", "2a", 0, 0, 0], ["Hf", "2a", 0, 0.5867, 0], ["Ge", "4c", 0.2142, 0.2646, 0.4328], ["O", "2b", 0, 0.1857, 0.5], ["O", "4c", 0.1346, 0.7647, 0.2578], ["O", "4c", 0.1658, 0.4292, 0.2378], ["O", "4c", 0.2045, 0.6263, 0.7727]], "relaxed_in": "r²SCAN", "starting_structure": "a calculated one from the Alexandria database"}, "ground_state": {"method": "r²SCAN", "program": "dft", "energy_above_hull_meV_per_atom": 49, "magnetic_order": "none"}, "notes_on_the_results": {"notes": ["The electrons' response keeps r²SCAN's own gap, which is about 4.4 eV on its k-mesh, though a mesh can miss the band edges. The cell is clamped, as above its acoustic resonances, so the part that a piezoelectric strain adds is left out.", "The product n³r is largest for about the same light and field as r."]}, "run_times": {"this_property": ["r²SCAN DFPT Raman tensors and χ⁽²⁾ with their ground state (11 atoms, 36 k-points, 80-point k-mesh for the density and further k-points of its own for the field's response): 2.2 min on 16 vCPUs (Intel Xeon).", "r²SCAN DFPT Γ-point phonons, permittivity and Born charges with their ground state (11 atoms, 64 k-points, further k-points of its own for the field's response): 61 s on 16 vCPUs (Intel Xeon).", "Together these used 52 vCPU-minutes."]}}